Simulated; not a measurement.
{"formula": "ZnGeN2", "space_group": "Pna2_1", "property": "band gap", "method": {"name": "HSE06, without phonons or spin–orbit coupling, but for the values that name the coupling", "program": "dft", "known_error": "In our tests on 150 semiconductors to which it gave 1 to 4 eV, HSE06 missed the measured gap by 0.3 eV on average, and was up to about 1 eV too narrow in ionic ones."}, "values": {"band_gap_eV": 3.25, "gap_type": "direct", "valence_top_at": "Γ", "conduction_bottom_at": "Γ", "least_direct_gap_eV": 3.25, "band_gap_with_spin_orbit_eV": 3.25}, "measured": ["The measured band gap is 3.4 eV, at 4 K, by photoluminescence, taken here to be of the form with space group Pna2_1 (quoted by Punya et al., Physical Review B, 2011).", "A measured gap includes the effects of vibrations and of spin–orbit coupling, which usually narrow it, and an optical one is lower again by the exciton's binding. Where the gap is indirect, a value that isn't said to be direct or indirect may be the lowest direct gap.", "Measured: band gap 3.4 eV (photoluminescence).", "Measured: band gap 3.2 eV (powder, diffuse reflectance at room temperature).", "Measured: band gap 3.3 eV (orthorhombic).", "Measured: band gap 3.2 eV.", "Measured: band gap 3.3 eV (orthorhombic, direct)."], "structure": {"cell": {"a": 5.447, "b": 6.425, "c": 5.187}, "sites": [["Zn", "4a", 0.0837, 0.1245, 0], ["Ge", "4a", 0.0766, 0.6254, 0.0009], ["N", "4a", 0.0661, 0.61, 0.3596], ["N", "4a", 0.0979, 0.1403, 0.393]], "relaxed_in": "r²SCAN", "starting_structure": "a measured one from the Crystallography Open Database"}, "ground_state": {"method": "r²SCAN", "program": "dft", "energy_above_hull_meV_per_atom": 0, "band_gap_eV": 2.3, "magnetic_order": "none"}, "notes_on_the_results": {"notes": ["Spin–orbit coupling doesn't change the gap in r²SCAN on this structure, and so is taken not to change HSE06's."]}, "run_times": {"this_property": ["HSE06 single point (16 atoms, 54 k-points): 38 s on 16 vCPUs (Intel Xeon).", "r²SCAN+SOC single point with band energies (16 atoms, 54 k-points, with a search for the band edges): 4.0 min on 16 vCPUs (Intel Xeon).", "Together these used 74 vCPU-minutes.", "Of these, the runs added for a study of the band edges with spin–orbit coupling used 64 vCPU-minutes."]}}